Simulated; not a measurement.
{"formula": "InSbSe", "space_group": "Cm", "property": "large polarons", "method": {"name": "r²SCAN+rVV10, by Fröhlich's model and Feynman's solution of it, from the band masses, the Born charges and the vibrations at Γ, with the response to a field in r²SCAN", "program": "dft", "known_error": "In our tests on six simple semiconductors and halides, the electrons' coupling lay within 20% of the value that follows from measurements in five (listed by Devreese, arXiv:cond-mat/0004497) and was half of it in CuCl (whose measured phonon we took from memory), and holes, edges of d or f bands and compounds of Pb, Bi or Po weren't tested."}, "notes": ["Spin–orbit coupling is left out. Where an edge is made of the levels of In or Sb or Se, other than s levels, it can change that carrier's mass severalfold, and the other values change with the mass.", "Masses are in electron masses, at the polar phonons' energy from each band edge, and α is the Fröhlich coupling. The model leaves out short-range forces, which can trap a carrier whatever its α.", "Here k is in the reciprocal vectors of the cell that is given.", "The remaining notes are on the crystal's structure and ground state.", "The gap in r²SCAN+rVV10 is typically 20 to 30% too narrow, by our tests."], "caution": "Some of these results are doubtful; see the notes after them.", "structure": {"cell": {"a": 15.952, "b": 4.063, "c": 6.801, "beta": 114.14}, "sites": [["In", "2a", 0, 0, 0], ["In", "2a", 0.4903, 0, 0.4518], ["Sb", "2a", 0.1882, 0, 0.2714], ["Sb", "2a", 0.6816, 0, 0.5589], ["Se", "2a", 0.4206, 0, 0.7426], ["Se", "2a", 0.8943, 0, 0.2162]], "relaxed_in": "r²SCAN+rVV10", "starting_structure": "a calculated one from the Alexandria database"}, "values": {"electron_frohlich_coupling": 0.343, "electron_polaron_binding_meV": 7.5, "electron_polaron_mass_m_e": 0.28, "hole_frohlich_coupling": 0.577, "hole_polaron_binding_meV": 13, "hole_polaron_mass_m_e": 0.68, "mean_longitudinal_polar_phonon_meV": 22}, "ground_state": {"method": "r²SCAN+rVV10", "program": "dft", "energy_above_hull_meV_per_atom": 29, "magnetic_order": "none"}, "notes_on_the_results": {"notes": ["ε∞ is 7.70 and ε₀ is 9.65, and 1/ε∞ − 1/ε₀, as a mean over directions, is 0.0262. The longitudinal polar modes that screen most lie between 16 and 27 meV.", "Electrons, at Γ: the conductivity mass is 0.26, and α uses ⟨√m⟩² = 0.26. Summed over the polar modes, α is 0.34, and with a mean phonon of 22 meV the length √(ħ/2mω) is 25.7 Å. The polaron is bound by 7.5 meV, and its mass is 0.28.", "Holes, at a point near k = (0.42, 0, −0.41): the conductivity mass is 0.60, and α uses ⟨√m⟩² = 0.73. Summed over the polar modes, α is 0.58, and with a mean phonon of 22 meV the length √(ħ/2mω) is 15.5 Å. The polaron is bound by 12.7 meV, and its mass is 0.68. With the band's anisotropy, the coupling is taken to add to the polaron's mass as α = 0.69 would in a round band. By direction and band, the masses run from about 0.30 to 2.7 or more, so one mass stands for them only roughly.", "With so narrow a calculated gap, ε∞ and a light band's mass can be far off, and the polarons' values with them."]}, "run_times": {"this_property": ["r²SCAN+rVV10 finite-difference Γ-point phonons with their ground state (6 atoms, 80 k-points): 59 s on 16 vCPUs (AMD EPYC).", "r²SCAN DFPT permittivity and Born charges with their ground state (6 atoms, 80 k-points, 675-point k-mesh for the density and further k-points of its own for the field's response): 1.9 min on 16 vCPUs (AMD EPYC).", "r²SCAN+rVV10 single point with band energies, 3 runs (6 atoms, 48 k-points): from 9 s (bands at 1 k-point) to 36 s (bands at 105 k-points) on 4 vCPUs (AMD EPYC), summing to 58 s.", "r²SCAN+rVV10 single point with band energies (6 atoms, 48 k-points, bands at 197 k-points): 12 s on 16 vCPUs (AMD EPYC).", "Together these used 53 vCPU-minutes."]}}